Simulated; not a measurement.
{"formula": "NaAcTe2O8", "space_group": "I-4", "property": "relaxed structure and formation energy", "method": {"name": "r²SCAN", "program": "our DFT code", "known_error": "On oxides and halides in our tests, it missed measured formation enthalpies by 0.07 eV per atom and volumes by 1% on average."}, "notes": ["A learned potential took the relaxation's first steps, and DFT finished it. No distortion of lower symmetry was looked for, except any that an order of spins or orbitals brings, so the crystal may be unstable against one.", "The values with spin–orbit coupling rest on a further run, with no atom moved. All the others leave it out. In our tests on six compounds, our DFT code and VASP differed by 0.01 eV per atom on average in the coupling's effect on the formation energy.", "The hull is built from a list of measured and predicted phases of these elements, in the same method. Most of those were relaxed by a learned potential and then loosely by DFT, which in a few left the potential's cell as it was.", "A label such as Te1 counts that element's sites, in the structure's order.", "The formation energy is relative to bcc Na, fcc Ac, trigonal Te and O₂ molecules.", "Our list of phases has no other structure of this formula, so none was compared.", "Actinium has no stable isotope, so this crystal is radioactive.", "The gap in r²SCAN is typically 20 to 30% too narrow, by our tests."], "values": {"formation_energy_eV_per_atom": -1.779, "energy_above_hull_meV_per_atom": 66, "cohesive_energy_eV_per_atom": 4.43, "band_gap_eV": 3.1, "gap_is_direct": true, "least_direct_gap_eV": 3.1, "density_g_per_cm3": 5.9, "volume_Å3_per_atom": 14.84, "magnetic_order": "none", "formation_energy_with_spin_orbit_eV_per_atom": -1.768, "band_gap_with_spin_orbit_eV": 3.07, "least_direct_gap_with_spin_orbit_eV": 3.08, "dimensions_of_bonding": 3, "is_polar": false, "nearest_neighbours_Å": {"Te–O": 1.83, "Na–O": 2.58, "Ac–O": 2.59}, "neighbours": {"Na": "8 O (4 at 2.58 and 4 at 2.60 Å) [NaO₈ triangular dodecahedron]", "Ac": "8 O at 2.59 Å [AcO₈ triangular dodecahedron]", "Te1": "4 O at 1.83 Å [TeO₄ tetrahedron, angles 107 to 114°]", "Te2": "4 O at 1.83 Å [TeO₄ tetrahedron, angles 107 to 116°]", "O1": "1 Te at 1.83 Å, 1 Ac at 2.59 Å and 1 Na at 2.60 Å", "O2": "1 Te at 1.83 Å, 1 Na at 2.58 Å and 1 Ac at 2.59 Å"}, "lowest_mixture_of_other_formulas": [{"formula": "Ac2Te2O9", "space_group": "P-1", "share_of_atoms": 0.542, "formation_energy_eV_per_atom": -2.238, "structure_is_by_analogy": true}, {"formula": "Na2Te2O7", "space_group": "Imma", "share_of_atoms": 0.458, "formation_energy_eV_per_atom": -1.382, "structure_is_from": "the Materials Project"}], "energy_above_that_mixture_meV_per_atom": 66}, "structure": {"cell": {"a": 5.488, "c": 11.826}, "sites": [["Na", "2a", 0, 0, 0], ["Ac", "2c", 0, 0.5, 0.25], ["Te", "2b", 0, 0, 0.5], ["Te", "2d", 0, 0.5, 0.75], ["O", "8g", 0.1525, 0.2329, 0.4156], ["O", "8g", 0.1499, 0.7382, 0.8323]], "relaxed_in": "r²SCAN", "before_relaxation": {"source": "a calculated one from the Alexandria database", "space_group": "I-4", "cell": {"a": 5.541, "c": 11.988}, "sites": [["Na", "2a", 0, 0, 0], ["Ac", "2c", 0, 0.5, 0.25], ["Te", "2b", 0, 0, 0.5], ["Te", "2d", 0, 0.5, 0.75], ["O", "8g", 0.1508, 0.2357, 0.4154], ["O", "8g", 0.1523, 0.7391, 0.8317]]}}, "notes_on_the_results": {"notes": ["Through its 8 O, Na shares edges with 4 Ac, and corners with 8 Te. Through its 8 O, Ac shares edges with 4 Na, and corners with 8 Te. Through its 4 O, each Te shares corners with 4 Na and 4 Ac.", "No moments survive from a start with parallel spins.", "The band gap is direct, at Γ."]}, "run_times": {"relaxation_and_ground_state": ["The learned potential PET-MAD, first guess at the structure, which DFT may not use (12 atoms): 10 s on 4 vCPUs (AMD EPYC).", "Our DFT code, r²SCAN single point, 3 runs (12 atoms): from 11 s (32 k-points) to 40 s (75 k-points, spin-polarised) on 4 vCPUs (Intel Xeon), summing to 83 s.", "Our DFT code, r²SCAN relaxation (12 atoms, 75 k-points, 6 steps): 86 s on 4 vCPUs (Intel Xeon).", "Our DFT code, r²SCAN single point with band energies, 2 runs (12 atoms, 75 k-points): 19 s (bands at 11 k-points) and 38 s (bands at 49 k-points) on 4 vCPUs (Intel Xeon).", "Our DFT code, r²SCAN+SOC single point with band energies (12 atoms, 32 k-points, bands at 11 k-points): 35 s on 16 vCPUs (Intel Xeon).", "Together these used 25 vCPU-minutes."]}}